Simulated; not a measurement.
{"material": "amorphous SiO₂/largely crystalline HfO₂ with an oxide layer of 50% Ce and 50% In", "family": "dipole layers between amorphous silica and largely crystalline hafnia", "design": {"dopant": "Ce", "codopant": "In", "share": 50}, "added_cations_1e14_per_cm2": {"Ce": 3.63, "In": 3.63}, "method": "Learned potentials made this structure. NEP89 quenched the two films, and PET-MAD relaxed them, and then, with every mass set to 25 u, melted the middle of the stack at 5000 K, held it at 3200 K for 4.5 ps, cooled it to 1400 K in 9 ps and then to 100 K, and relaxed it. r²SCAN at 500 eV (PAW, Γ point, dipole correction) then relaxed it for up to 12 steps, towards 0.12 eV/Å. Atoms tagged 0 stayed where the potentials put them, and those tagged 2 moved as one body. The undoped stacks' and crystalline oxides' values were calculated beforehand in the DFT code, with the same PAW files. A threshold shift is the vacuum step of a blank, which is the same stack with a layer of HfO₂, less this stack's.", "check_against_measurements": "This method missed its check: for six elements, differences between mean shifts were 0.32 V off, where 0.25 was allowed and predicting no change gives 0.44. That supports a large change's direction, and not its size. The other quantities are unchecked. No measured shift was compared for Ce. No measured shift was compared for In.", "limits": "There is no silicon channel, gate metal or fixed charge, and the layer was put at the interface by hand. The potentials have no explicit long-range electrostatics. PET-MAD's energies favour large dipoles more than r²SCAN's do, so it probably exaggerates differences between layers. The slab's free faces can set its gap. The melt's height is fixed by an assumed volume for each oxide, which the added thickness mostly repeats.", "note": "This is one small glass. Its step scatters from glass to glass by 0.6 to 1.2 V, depending on the layer, so only the mean of many is a prediction. A state's shares are as the DFT code divides it among the atoms, and another division would give other shares.", "zero_of_the_shifts": "The blank only adds HfO₂ to HfO₂, which should shift nothing, yet its vacuum step lies 0.26 ± 0.05 V from that of the stack with no layer, for an unknown cause. So the zero of these shifts is unsure by about that much, and those from the blank were mostly more negative than the measured ones.", "threshold_shift_of_all_cells_V": {"mean": -0.339, "standard_error": 0.061, "cells": 121, "mean_from_the_stack_with_no_layer": -0.083}, "r2SCAN": {"vacuum_step_hafnia_less_silica_eV": -1.09, "slab_gap_eV": 1.187, "highest_filled_state_shares": {"O": 0.95, "Si": 0.04, "Hf": 0.0, "Ce": 0.0, "In": 0.01}, "lowest_empty_state_shares": {"O": 0.04, "Si": 0.0, "Hf": 0.0, "Ce": 0.96, "In": 0.0}, "threshold_shift_V": -0.605, "largest_force_left_eV_per_angstrom": 0.111, "dopants": {"Ce": {"effective_coordination_number": 5.4, "oxygen_bond_angstrom": 2.24, "share_of_its_oxygens_on_Si": 0.43, "share_of_its_oxygens_on_Hf": 0.43}, "In": {"effective_coordination_number": 4.58, "oxygen_bond_angstrom": 2.107, "share_of_its_oxygens_on_Si": 0.47, "share_of_its_oxygens_on_Hf": 0.47}}, "Si_O_Si_bridges": 42, "oxygens_on_one_Si": 13, "O_O_bonds": 0}, "structure_from_the_learned_potentials": {"cell_angstrom": [10.5, 10.5, 29.0], "elements": "O O O O O Si Si O O O O O O O Si O O Si O O O Si Si Si Si O O Si O O O Si O Si O O O O O O O Si O O O Si O Si O O Si Si O O Si O Si O O Si Si O O O Si O Si O O Si O Si O O O O Hf Hf O Hf Hf O O O O O O O O Hf O O Hf Hf O Hf O Hf Hf O O O Hf O Hf Hf O Hf O Hf O O O O Hf O Hf Hf O Hf O Hf O Hf O O O O O O O O O O O O O O O Hf Hf Hf O O O O O O O O Ce O In In Ce In O Ce O Ce O In O O O O", "tags": "0001000011000001111000010111010011111001001001101011111011010011100111102112122122111112222121222111112112221121221212221112111222121122212121121111111111111111111111", "positions_angstrom": [[8.595, 2.858, 5.04], [7.49, 2.323, 7.351], [4.572, 2.184, 7.635], [3.137, 8.117, 12.608], [8.938, 7.068, 8.292], [7.246, 3.088, 5.942], [4.482, 1.883, 6.046], [7.182, 4.684, 6.224], [7.429, 3.519, 11.908], [4.743, 0.305, 9.333], [0.291, 10.341, 7.705], [3.583, 8.041, 5.589], [9.866, 8.601, 5.999], [5.073, 6.066, 6.153], [10.054, 2.414, 5.643], [9.621, 5.189, 11.2], [1.456, 3.737, 10.987], [4.823, 1.937, 9.222], [3.554, 2.338, 10.164], [5.875, 2.416, 5.362], [7.478, 7.368, 6.19], [3.532, 6.531, 6.193], [8.811, 2.454, 8.273], [4.583, 8.491, 11.876], [6.568, 6.095, 6.727], [8.56, 3.619, 9.336], [2.225, 9.732, 10.194], [3.876, 3.466, 13.747], [2.935, 6.519, 7.713], [3.431, 4.887, 9.741], [10.207, 0.818, 5.305], [3.209, 9.513, 6.176], [3.761, 4.043, 12.238], [8.55, 8.828, 11.182], [0.836, 8.287, 14.099], [4.161, 1.883, 13.614], [9.012, 1.142, 9.174], [2.65, 5.409, 5.379], [6.499, 6.269, 8.348], [6.068, 2.879, 9.756], [4.184, 0.282, 5.801], [2.167, 3.931, 5.92], [1.023, 5.824, 9.425], [8.343, 9.506, 7.818], [10.048, 2.59, 7.253], [7.67, 6.66, 9.365], [4.952, 4.342, 14.576], [9.527, 10.202, 8.715], [7.274, 5.476, 10.402], [0.786, 3.398, 5.217], [3.08, 3.716, 10.82], [4.578, 0.31, 13.653], [9.715, 9.468, 10.163], [4.374, 8.396, 10.23], [0.668, 5.164, 10.891], [2.064, 4.099, 7.554], [3.626, 9.598, 9.35], [5.709, 7.548, 12.503], [1.741, 9.798, 5.581], [7.302, 3.84, 10.37], [8.673, 8.107, 7.023], [3.147, 9.31, 7.779], [1.224, 6.19, 12.045], [4.681, 10.112, 12.18], [7.571, 0.213, 13.516], [3.262, 2.797, 5.515], [2.335, 5.307, 8.625], [7.529, 8.009, 10.258], [9.787, 3.587, 13.288], [8.158, 3.198, 13.399], [7.754, 9.764, 12.205], [0.245, 10.005, 6.115], [3.915, 2.718, 23.893], [7.728, 2.622, 20.068], [10.014, 5.383, 15.416], [1.473, 2.718, 23.953], [3.616, 0.858, 19.699], [2.622, 4.467, 23.528], [9.122, 7.967, 21.939], [9.027, 1.175, 16.475], [0.034, 6.216, 22.429], [9.163, 9.722, 23.889], [5.058, 2.851, 20.327], [2.533, 6.283, 19.695], [1.976, 6.479, 16.571], [0.23, 2.338, 16.481], [2.288, 4.291, 18.048], [9.162, 2.722, 23.892], [6.721, 2.719, 23.946], [2.621, 0.967, 23.527], [6.402, 0.97, 22.128], [7.605, 4.778, 13.934], [7.868, 4.469, 23.52], [3.615, 4.41, 19.82], [1.473, 9.716, 23.952], [0.036, 2.719, 22.423], [9.125, 0.975, 21.935], [1.015, 6.055, 18.398], [8.659, 0.75, 19.815], [7.865, 9.436, 19.5], [7.568, 4.283, 18.093], [2.454, 9.452, 19.584], [2.622, 7.966, 23.529], [2.1, 1.032, 18.253], [2.619, 8.357, 15.106], [5.284, 6.22, 22.419], [6.398, 4.47, 22.129], [7.869, 7.968, 23.521], [5.054, 6.189, 20.3], [6.221, 2.681, 18.649], [3.874, 0.97, 21.941], [10.062, 1.052, 18.429], [6.722, 6.22, 23.944], [3.915, 9.722, 23.898], [0.936, 9.841, 18.202], [3.873, 7.973, 21.942], [3.802, 8.031, 19.845], [7.871, 0.97, 23.518], [1.15, 0.968, 22.137], [0.037, 9.717, 22.422], [7.948, 6.353, 19.7], [8.921, 4.406, 19.811], [2.519, 2.717, 20.04], [5.284, 2.719, 22.42], [8.235, 2.736, 15.226], [8.034, 1.622, 13.007], [3.549, 10.016, 14.576], [1.148, 4.47, 22.142], [1.475, 6.217, 23.96], [3.918, 6.22, 23.896], [10.32, 2.862, 20.279], [6.723, 9.72, 23.947], [4.92, 4.398, 18.198], [9.894, 9.817, 16.74], [9.12, 4.475, 21.936], [3.871, 4.473, 21.939], [9.163, 6.218, 23.9], [6.107, 0.187, 14.191], [1.15, 7.963, 22.14], [0.995, 2.688, 18.593], [5.284, 9.72, 22.423], [9.193, 8.0, 19.882], [4.9, 9.71, 20.315], [6.4, 7.97, 22.13], [10.225, 4.481, 18.253], [9.583, 7.948, 12.045], [4.849, 1.313, 18.273], [10.293, 9.767, 20.282], [0.034, 7.843, 18.356], [6.48, 6.03, 16.224], [6.262, 6.365, 18.381], [2.046, 9.143, 16.756], [6.061, 6.404, 14.159], [9.574, 8.614, 15.159], [1.317, 8.388, 11.613], [8.128, 4.683, 16.079], [4.114, 6.967, 15.04], [3.674, 5.288, 16.315], [10.355, 6.104, 20.3], [9.498, 5.985, 13.224], [2.535, 3.79, 14.662], [0.517, 3.593, 14.944], [8.191, 7.32, 14.403], [8.572, 10.405, 14.758], [4.58, 7.533, 18.048], [7.607, 1.326, 17.847]]}, "structure_after_r2SCAN": {"cell_angstrom": [10.5, 10.5, 29.0], "elements": "O O O O O Si Si O O O O O O O Si O O Si O O O Si Si Si Si O O Si O O O Si O Si O O O O O O O Si O O O Si O Si O O Si Si O O Si O Si O O Si Si O O O Si O Si O O Si O Si O O O O Hf Hf O Hf Hf O O O O O O O O Hf O O Hf Hf O Hf O Hf Hf O O O Hf O Hf Hf O Hf O Hf O O O O Hf O Hf Hf O Hf O Hf O Hf O O O O O O O O O O O O O O O Hf Hf Hf O O O O O O O O Ce O In In Ce In O Ce O Ce O In O O O O", "tags": "0001000011000001111000010111010011111001001001101011111011010011100111102112122122111112222121222111112112221121221212221112111222121122212121121111111111111111111111", "positions_angstrom": [[8.595, 2.858, 5.04], [7.49, 2.323, 7.351], [4.572, 2.184, 7.635], [3.316, 7.972, 12.54], [8.938, 7.068, 8.292], [7.246, 3.088, 5.942], [4.482, 1.883, 6.046], [7.182, 4.684, 6.224], [7.534, 3.418, 11.89], [4.822, 0.262, 9.314], [0.291, 10.341, 7.705], [3.583, 8.041, 5.589], [9.866, 8.601, 5.999], [5.073, 6.066, 6.153], [10.054, 2.414, 5.643], [9.641, 5.225, 11.175], [1.433, 3.668, 10.878], [4.851, 1.894, 9.203], [3.542, 2.275, 10.089], [5.875, 2.416, 5.362], [7.478, 7.368, 6.19], [3.532, 6.531, 6.193], [8.811, 2.454, 8.273], [4.766, 8.345, 11.803], [6.568, 6.095, 6.727], [8.586, 3.624, 9.326], [2.356, 9.663, 10.233], [4.016, 3.278, 13.666], [2.935, 6.519, 7.713], [3.423, 4.866, 9.745], [10.207, 0.818, 5.305], [3.209, 9.513, 6.176], [3.75, 3.878, 12.189], [8.699, 8.756, 11.178], [1.057, 8.138, 14.061], [4.323, 1.701, 13.526], [9.004, 1.138, 9.176], [2.65, 5.409, 5.379], [6.499, 6.269, 8.348], [6.085, 2.824, 9.775], [4.184, 0.282, 5.801], [2.167, 3.931, 5.92], [1.021, 5.83, 9.407], [8.343, 9.506, 7.818], [10.048, 2.59, 7.253], [7.69, 6.605, 9.369], [5.132, 4.171, 14.424], [9.527, 10.202, 8.715], [7.256, 5.411, 10.389], [0.786, 3.398, 5.217], [3.064, 3.64, 10.761], [4.81, 0.149, 13.634], [9.786, 9.437, 10.128], [4.505, 8.325, 10.157], [0.685, 5.117, 10.846], [2.064, 4.099, 7.554], [3.721, 9.545, 9.328], [5.855, 7.351, 12.42], [1.741, 9.798, 5.581], [7.326, 3.785, 10.371], [8.673, 8.107, 7.023], [3.147, 9.31, 7.779], [1.332, 6.071, 12.017], [4.921, 9.939, 12.169], [7.793, 0.142, 13.49], [3.262, 2.797, 5.515], [2.335, 5.307, 8.625], [7.644, 7.911, 10.324], [9.996, 3.511, 13.19], [8.37, 3.106, 13.326], [7.889, 9.669, 12.201], [0.245, 10.005, 6.115], [4.14, 2.509, 23.807], [7.948, 2.421, 20.005], [10.236, 5.254, 15.403], [1.699, 2.508, 23.868], [3.861, 0.653, 19.612], [2.848, 4.258, 23.442], [9.348, 7.757, 21.854], [9.263, 1.028, 16.42], [0.26, 6.007, 22.344], [9.389, 9.513, 23.804], [5.287, 2.648, 20.239], [2.763, 6.078, 19.6], [2.221, 6.305, 16.48], [0.487, 2.148, 16.391], [2.51, 4.11, 17.952], [9.388, 2.512, 23.806], [6.947, 2.51, 23.861], [2.847, 0.758, 23.441], [6.628, 0.76, 22.043], [7.822, 4.665, 13.896], [8.094, 4.259, 23.435], [3.849, 4.219, 19.738], [1.698, 9.506, 23.866], [0.261, 2.509, 22.338], [9.351, 0.766, 21.85], [1.232, 5.862, 18.319], [8.887, 0.558, 19.744], [8.098, 9.244, 19.432], [7.79, 4.093, 18.043], [2.67, 9.235, 19.5], [2.847, 7.756, 23.444], [2.328, 0.83, 18.201], [2.846, 8.161, 15.084], [5.51, 6.01, 22.334], [6.624, 4.26, 22.044], [8.095, 7.759, 23.436], [5.283, 5.983, 20.21], [6.448, 2.485, 18.575], [4.1, 0.76, 21.856], [10.291, 0.899, 18.359], [6.948, 6.01, 23.859], [4.141, 9.512, 23.813], [1.139, 9.669, 18.162], [4.099, 7.764, 21.857], [4.016, 7.834, 19.768], [8.097, 0.76, 23.433], [1.376, 0.759, 22.052], [0.263, 9.507, 22.337], [8.184, 6.16, 19.601], [9.151, 4.204, 19.738], [2.757, 2.53, 19.949], [5.51, 2.509, 22.335], [8.488, 2.616, 15.161], [8.287, 1.526, 12.939], [3.818, 9.809, 14.56], [1.374, 4.26, 22.056], [1.7, 6.007, 23.874], [4.143, 6.01, 23.81], [10.555, 2.672, 20.195], [6.948, 9.51, 23.862], [5.146, 4.204, 18.101], [10.055, 9.653, 16.731], [9.345, 4.266, 21.851], [4.096, 4.264, 21.854], [9.389, 6.009, 23.815], [6.341, 0.138, 14.189], [1.376, 7.754, 22.055], [1.241, 2.5, 18.517], [5.509, 9.511, 22.338], [9.416, 7.803, 19.802], [5.126, 9.495, 20.219], [6.626, 7.761, 22.045], [10.441, 4.288, 18.158], [9.773, 7.93, 12.055], [5.089, 1.103, 18.19], [10.525, 9.569, 20.185], [0.249, 7.64, 18.264], [6.666, 5.817, 16.15], [6.473, 6.196, 18.307], [2.212, 8.974, 16.68], [6.23, 6.202, 14.079], [9.796, 8.479, 15.137], [1.483, 8.293, 11.634], [8.354, 4.532, 16.054], [4.342, 6.776, 14.975], [3.897, 5.072, 16.235], [10.592, 5.9, 20.207], [9.669, 5.926, 13.237], [2.729, 3.586, 14.658], [0.691, 3.448, 14.878], [8.368, 7.222, 14.388], [8.844, 10.3, 14.683], [4.77, 7.318, 17.943], [7.84, 1.145, 17.777]]}, "run_times": ["melt and quench of 2 cells with the learned potential PET-MAD, 64 runs (166 atoms): 2,064 to 6,425 s each on 4 vCPUs (AMD EPYC, Intel Xeon).", "r²SCAN relaxation, 127 runs (166 atoms): 439 to 4,465 s each on 16 vCPUs (AMD EPYC, Intel Xeon).", "HSE06 single point, 4 runs (166 atoms): 802 to 1,595 s each on 16 vCPUs (AMD EPYC, Intel Xeon).", "r²SCAN relaxation, with no result as it passed its time limit: 21,604 s on 16 vCPUs (AMD EPYC)."]}